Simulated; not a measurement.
{"formula": "MnInO3", "space_group": "P6_3/mmc", "property": "vacancy", "of": {"defect": "In vacancy", "charge": 0}, "method": {"name": "r²SCAN+U (U = 1.7 eV on Mn) supercell, relaxed in a fixed cell", "program": "dft", "known_error": ""}, "notes": ["Only the neutral defect was calculated, though in a crystal with a gap a charged one may cost less.", "The remaining notes are on the crystal's structure and ground state.", "Another structure of this formula, one from the Materials Project in space group P6_3cm, lies 6 meV per atom below the crystal.", "A real form can lie above another if it is made at high pressure or temperature. DFT can also misrank two forms, as r²SCAN puts rutile above anatase, and hcp Co above bcc.", "In our tests on oxides, the gap in r²SCAN with a U missed measured ones by 0.5 eV on average, and was about as often too wide as too narrow.", "r²SCAN+U can choose the wrong magnetic order, or give one to a crystal that really has none."], "caution": "The crystal's structure or ground state is in some doubt; see the notes after the results.", "values": {"formation_energy_with_its_atom_put_in_its_element_eV": null, "element_as": null, "change_of_net_moment_muB": null}, "structure": {"cell": {"a": 3.403, "c": 11.599}, "sites": [["Mn", "2c", "1/3", "2/3", 0.25], ["In", "2a", 0, 0, 0], ["O", "2b", 0, 0, 0.25], ["O", "4f", "1/3", "2/3", 0.0852]], "relaxed_in": "r²SCAN+U (U = 1.7 eV on Mn)", "starting_structure": "a calculated one from the Materials Project"}, "ground_state": {"method": "r²SCAN+U", "program": "dft", "energy_above_hull_meV_per_atom": 7, "magnetic_order": "antiferromagnetic", "kind_of_order_is_decided_in_this_method": false}, "notes_on_the_results": {"notes": ["Its energy isn't settled. The crystal itself has a lower form, into which the defect lets it relax. With the atom put back, the supercell of 120 atoms relaxes to 6 meV per atom under the crystal, or 0.76 eV in all. There O has moved furthest, by 0.29 Å, and to within 0.1 Å the space group is P6_3cm. In a supercell of 120 atoms that repeats every 11.7 Å, the calculation gave 6.00 eV for the vacancy, against tetragonal In (space group I4/mmm). That is after 1.00 eV was taken off, by an estimate, for electrons or holes that crowd the bands. The vacancy is set against the supercell relaxed without it, which lies 0.76 eV under the undistorted crystal. The cell's net moment changed by 0.08 μB. A lone vacancy's energy in this crystal may be very different, so nothing here counts as a value. A learned potential (PET-OMat) finds the crystal itself ready to distort, as DFT does, so DFT started from the undistorted crystal. There was no general search for other minima, and one may be lower. Four further starting structures for DFT had a new bond between two of the vacancy's anions, or one anion moved into the empty site. Those gave no clearly lower form.", "The remaining notes are on the crystal's structure and ground state.", "The magnetic order is undecided, since the states that were compared may fill their orbitals differently.", "In rougher runs, whose k-points may differ, another magnetic order lies only 1.0 meV per Mn below the one that is given, and has a gap in r²SCAN+U that is about 0.4 eV wider.", "In its magnetic order, a distortion strains the crystal by up to 0.6%, which is averaged out in the structure that is given."]}, "run_times": {"this_property": ["The learned potential PET-OMat, relaxations of a supercell with a vacancy (119 atoms, 1 defect position): 92 s on 16 vCPUs (AMD EPYC).", "r²SCAN+U relaxation in a fixed cell, 17 runs (2×2×2 k-mesh, spin-polarised): from 1.9 min (120 atoms, 5 steps) to 17 min (119 atoms, 17 steps) on 16 vCPUs, summing to 2.5 h.", "r²SCAN+U single point (20 atoms, 48 k-points, spin-polarised): 21 s on 4 vCPUs (AMD EPYC).", "r²SCAN+U single point, 3 runs (spin-polarised): from 17 s (20 atoms, 192 k-points) to 4.3 min (120 atoms, 32 k-points) on 16 vCPUs (AMD EPYC), summing to 8.9 min.", "Together these used 44 vCPU-hours.", "Its runs, timed or not, include those on the perfect crystal, but not any shared ones behind its element's energy."]}}